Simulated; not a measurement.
{"formula": "Pd2HfSb", "space_group": "P4/mmm", "property": "plasma frequency and Fermi velocity", "method": {"name": "r²SCAN", "program": "The DFT code and BoltzTraP2 26.3.1", "known_error": "In our tests on 28 metals, its plasma frequencies missed the measured ones by 13% in the median and were mostly too high, most of all in the magnets Fe and FeSn, at 1.7 and 2.6 times the measured."}, "notes": ["BoltzTraP2 interpolated the bands from 250 irreducible k-points. The sums over the Fermi surface are at 300 K, without spin–orbit coupling. The plasma frequency is Drude's, unscreened. All electrons are taken to have one mean free path λ, which isn't calculated. Correlations that make electrons heavier are left out."], "caution": "The crystal's structure or ground state is in some doubt; see the notes after the results.", "structure": {"cell": {"a": 3.557, "c": 5.894}, "sites": [["Pd", "2g", 0, 0, 0.23], ["Hf", "1c", 0.5, 0.5, 0], ["Sb", "1d", 0.5, 0.5, 0.5]], "relaxed_in": "r²SCAN", "starting_structure": "a calculated one from the Alexandria database"}, "values": {"plasma_frequency_eV": 5.04, "rms_fermi_velocity_1e5_m_per_s": 7.81, "resistivity_times_mean_free_path_1e-16_ohm_m2": 16.1, "lowest_plasma_frequency_eV": 2.8, "highest_plasma_frequency_eV": 5.84, "resistivity_times_mean_free_path_along_best_axis_1e-16_ohm_m2": 12.3, "resistivity_times_mean_free_path_along_worst_axis_1e-16_ohm_m2": 41.0}, "ground_state": {"method": "r²SCAN", "program": "dft", "energy_above_hull_meV_per_atom": 155, "magnetic_order": "none"}, "notes_on_the_results": {"notes": ["The plasma frequency is 5.84 eV in the ab plane and 2.80 along c, with a root mean square of 5.04. On their own k-mesh, these sums have 0.30 states per eV and atom at the Fermi level.", "The resistivity times λ is 12.3 × 10⁻¹⁶ Ω m² in the ab plane and 41.0 along c, with a harmonic mean of 16.1.", "The remaining notes are on the crystal's structure and ground state.", "Another structure of this formula, one built by analogy with a form of Ni₂HfSb, in space group P6_3/mmc, lies 25 meV per atom below the crystal."]}, "run_times": {"this_property": ["r²SCAN single point with band energies, 3 runs (4 atoms, 576 k-points): from 19 s (bands at 105 k-points) to 27 s (bands at 320 k-points) on 4 vCPUs (Intel Xeon), summing to 71 s.", "BoltzTraP2, band interpolation and Boltzmann transport, 2 runs (4 atoms, 5 bands): 8 s (105 irreducible k-points) and 10 s (250 irreducible k-points) on 4 vCPUs (AMD EPYC).", "Together these used 5.9 vCPU-minutes."]}}